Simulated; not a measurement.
{"formula": "BaZn3V2O8(OH)2", "space_group": "R-3m", "property": "band gap under pressure", "method": {"name": "r²SCAN, from cells of slightly less and more volume with the shape and atoms relaxed, at 0 K", "program": "dft", "known_error": "In our tests of r²SCAN on nine mostly stiff crystals without moments, the gap's dE/d ln V was on average 1.0 eV from the measured one and its dE/dP 7 meV per GPa, though a soft crystal's error per GPa can be many times that."}, "notes": ["The remaining notes are on the crystal's structure and ground state.", "In our tests on thirteen oxides of pentavalent V, the gap in r²SCAN was from 13% narrower than the measured one to 30% wider, and more often wider."], "structure": {"cell": {"a": 5.941, "c": 20.941}, "sites": [["Ba", "3a", 0, 0, 0], ["Zn", "9d", 0.5, 0, 0.5], ["V", "6c", 0, 0, 0.4121], ["O", "6c", 0, 0, 0.2102], ["O", "6c", 0, 0, 0.3326], ["O", "18h", 0.1607, 0.8393, 0.562], ["H", "6c", 0, 0, 0.2577]], "relaxed_in": "r²SCAN", "starting_structure": "a measured one from the Crystallography Open Database"}, "values": {"gap_slope_with_pressure_meV_per_GPa": -29.1, "gap_slope_with_log_volume_eV": 2.95, "least_direct_gap_slope_with_log_volume_eV": 3.04, "hydrostatic_bulk_modulus_GPa": 101}, "ground_state": {"method": "r²SCAN", "program": "dft", "energy_above_hull_meV_per_atom": 0, "band_gap_eV": 3.27, "magnetic_order": "none"}, "notes_on_the_results": {"notes": ["With 2% less and more volume (steps of 0.02 in ln V), and the shape and atoms relaxed, the pressure changes by +2.14 and −1.91 GPa, which is a bulk modulus of 101 GPa. Each 1% of volume changes a by 0.37% and c by 0.27%.", "The r²SCAN gap changes by −60 meV when squeezed and by +58 meV when stretched, so dE/d ln V is 2.95 eV and dE/dP is −29.1 meV per GPa.", "The least direct gap changes by −63 meV when squeezed and by +59 meV when stretched, so its dE/d ln V is 3.04 eV and its dE/dP is −30.1 meV per GPa."]}, "run_times": {"this_property": ["r²SCAN relaxation in a fixed cell, 5 runs (18 atoms, 196 k-points): from 8 s (2 steps) to 30 s (5 steps) on 16 vCPUs, summing to 82 s.", "r²SCAN single point with band energies, 3 runs (18 atoms, bands at 28 k-points): from 15 s to 16 s (both of those: 50 k-points) on 4 vCPUs (AMD EPYC), summing to 47 s.", "Together these used 25 vCPU-minutes."]}}